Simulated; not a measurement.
{"formula": "CuSCN", "space_group": "P6_3mc", "property": "orbital make-up of the electronic states", "method": {"name": "r²SCAN, with Löwdin's projections of the states", "program": "our DFT code", "known_error": "In our tests on 61 crystals, our DFT code and VASP agreed within 0.05 eV on a centre and 1 point on a share nine times in ten, but another choice of orbitals often changes a share by 10 to 60% of itself, and typically moves a centre by 0.1 eV, or by 0.3 for an early metal's d and 0.7 for a metal's p."}, "notes": ["Our DFT code projects the states on free atoms' orbitals, made orthogonal by Löwdin's method, and our own script averages over energy, so counts and shares are approximate.", "A shell's centre is the mean energy of the middle 80% of its filled states, over all its element's atoms, and its marks are the means around their 10% and 90% points. Its count includes its share of the bonds, so a formally empty shell has one too.", "What a shell has below the lowest energy that is counted, as in the 2s bands of N, O and F, is left out, so its count can be short.", "Energies are from the valence-band top, and states are counted down to −12 eV. A shell may have gaps between its marks, so its centre is a mean and needn't be a level. Weight in a distant band can pull a mark far out, and the centre too.", "The shares of the highest filled and the lowest empty state are means over any states that are degenerate with them. Those within 0.3 eV can differ, since a flatter band nearby can outweigh that state.", "The rest of the states lies in shells that aren't named, such as most elements' outer s, or in no orbital, as between the atoms. Most metals' empty p shells aren't projected on, so their neighbours' counts and shares take in part of that weight.", "The remaining notes are on the crystal's structure and ground state.", "r²SCAN puts Cu's and Ag's filled d levels too high, so such a compound's gap is typically 0.6 to 1.1 eV too narrow, and can close."], "values": {"filled_shells": {"Cu 3d": {"electrons_per_atom": 9.7, "centre_eV": -2.06, "lower_mark_eV": -4.3, "upper_mark_eV": -1.1}, "C 2p": {"electrons_per_atom": 2.2, "centre_eV": -5.88, "lower_mark_eV": -7.5, "upper_mark_eV": -2.9}, "N 2p": {"electrons_per_atom": 3.7, "centre_eV": -5.78, "lower_mark_eV": -8.4, "upper_mark_eV": -2.7}, "S 3p": {"electrons_per_atom": 4.4, "centre_eV": -5.26, "lower_mark_eV": -8.8, "upper_mark_eV": -1.2}}, "shares_within_0.3_eV_of_the_valence_band_top_percent": {"Cu 3d": 51, "S 3p": 36, "N 2p": 11, "C 2p": 1, "the rest": 1}, "shares_within_0.3_eV_of_the_conduction_band_bottom_percent": {"C 2p": 35, "N 2p": 32, "Cu 3d": 5, "S 3p": 2, "the rest": 26}, "shares_of_the_highest_filled_state_percent": {"Cu 3d": 49, "S 3p": 38, "N 2p": 12, "the rest": 1}, "shares_of_the_lowest_empty_state_percent": {"C 2p": 36, "N 2p": 35, "Cu 3d": 3, "S 3p": 1, "the rest": 24}}, "structure": {"cell": {"a": 3.789, "c": 10.915}, "sites": [["Cu", "2b", "1/3", "2/3", 0], ["C", "2b", "1/3", "2/3", 0.2793], ["N", "2b", "1/3", "2/3", 0.1726], ["S", "2b", "1/3", "2/3", 0.4315]], "relaxed_in": "r²SCAN", "starting_structure": "a calculated one from the Materials Project"}, "ground_state": {"method": "r²SCAN", "program": "our DFT code", "energy_above_hull_meV_per_atom": 286, "magnetic_order": "none"}, "run_times": {"this_property": ["Our DFT code, r²SCAN single point with density of states (8 atoms, 192 k-points, 1,445-point k-mesh for the density of states): 22 s on 4 vCPUs (AMD EPYC)."]}}